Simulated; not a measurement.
{"formula": "C6H10Cu2N20", "space_group": "P2_1/c", "property": "effective masses", "method": {"name": "r²SCAN+rVV10 without spin–orbit coupling or phonons, as the bare bands' conductivity masses, averaged over each edge's carriers at 300 K", "program": "The DFT code and BoltzTraP2 26.3.1"}, "notes": ["A carrier's mass is the harmonic mean over directions.", "The distance to the next band is the least at one k-point, among the states within 0.1 eV of the edge.", "The moments are held in their order, which a real crystal may have lost at 300 K. Another order, even of nearly the same energy, can halve or double a heavy mass.", "Values are capped at 50 mₑ. A heavier mass is only rough, and the interpolation's noise can make it far too light.", "Coordinates of k are in the reciprocal axes of the conventional cell.", "The remaining notes are on the crystal's structure and ground state.", "r²SCAN makes azides too stable beside N₂. So an azide can seem stable though the real one would release energy by giving off N₂.", "Without a U, the gap in r²SCAN+rVV10 of a compound with moments on an open d shell can be several times too narrow.", "r²SCAN+rVV10 can choose the wrong magnetic order, or give one to a crystal that really has none."], "caution": "Some of these results are doubtful; see the notes after them.", "structure": {"cell": {"a": 11.931, "b": 6.164, "c": 10.721, "beta": 96.7}, "sites": [["Cu", "4e", 0.0522, 0.0441, 0.3756], ["C", "4e", 0.2238, 0.0904, 0.2029], ["C", "4e", 0.3969, 0.1421, 0.0964], ["C", "4e", 0.4758, 0.5338, 0.5599], ["N", "4e", 0.0163, 0.6679, 0.2886], ["N", "4e", 0.0657, 0.5415, 0.3594], ["N", "4e", 0.0953, 0.5648, 0.0512], ["N", "4e", 0.1134, 0.079, 0.9293], ["N", "4e", 0.1857, 0.5755, 0.1147], ["N", "4e", 0.2025, 0.0242, 0.3147], ["N", "4e", 0.2702, 0.5861, 0.1771], ["N", "4e", 0.3024, 0.5305, 0.8795], ["N", "4e", 0.3343, 0.0773, 0.1995], ["N", "4e", 0.3825, 0.0018, 0.3106], ["H", "4e", 0.1631, 0.1421, 0.1263], ["H", "4e", 0.3324, 0.1794, 0.0187], ["H", "4e", 0.4299, 0.6872, 0.5455], ["H", "4e", 0.4426, 0.2912, 0.124], ["H", "4e", 0.4559, 0.0574, 0.864]], "relaxed_in": "r²SCAN+rVV10", "starting_structure": "a measured one from the Crystallography Open Database"}, "values": {"electron_mass_mₑ": 25, "electron_masses_by_direction_mₑ": {"along b": 8.4, "along a": "over 50", "normal to the ab plane": "over 50"}, "electron_density_of_states_mass_mₑ": 17, "effective_density_of_conduction_states_at_300_K_per_cm3": 1.7e+21, "conduction_bottom_at": "near k = (0.5, 0.41, −0.09)", "distance_to_the_next_conduction_band_of_its_spin_eV": 0.0, "hole_mass_mₑ": 1.8, "hole_masses_by_direction_mₑ": {"along b": 0.61, "at 22° from c": "over 50", "at 17° from [101]": "over 50"}, "hole_density_of_states_mass_mₑ": 4.5, "effective_density_of_valence_states_at_300_K_per_cm3": 2.4e+20, "valence_top_at": "Γ", "distance_to_the_next_valence_band_of_its_spin_eV": 0.13}, "ground_state": {"method": "r²SCAN+rVV10", "program": "dft", "energy_above_hull_meV_per_atom": 403, "magnetic_order": "antiferromagnetic", "kind_of_order_is_decided_in_this_method": false}, "notes_on_the_results": {"notes": ["Electrons, whose edge lies at a point near k = (0.5, 0.41, −0.09): 8.43 mₑ along b, 410 along a and over 4500 normal to the ab plane, with a harmonic mean of 24.7. Their density-of-states mass, with all bands and valleys, is 16.8 mₑ. At the edge's own wavevector, the next band of its spin lies 0.02 eV higher. Among the states within 0.1 eV of the edge, that vertical distance falls to zero.", "Holes, whose edge lies at Γ: 0.61 mₑ along b, 710 at 22° from c and 1200 at 17° from [101], with a harmonic mean of 1.84. Their density-of-states mass, with all bands and valleys, is 4.53 mₑ. At the edge's own wavevector, the next band of its spin lies 0.16 eV lower. Among the states within 0.1 eV of the edge, that vertical distance falls to about 0.13 eV.", "HSE06 puts the conduction bottom at zone-boundary point k = (0.5, 0, 0), so the electrons' masses may differ from these.", "HSE06 puts the valence top at zone-boundary point k = (0.5, 0, 0), so the holes' masses may differ from these.", "The gap of these bands, 0.88 eV, is well under HSE06's, 2.65, but HSE06 can overstate the gaps of such compounds, so either may be the nearer.", "The remaining notes are on the crystal's structure and ground state.", "The magnetic order is undecided, since the lowest states are too close to rank with confidence.", "The gap depends on the order: in r²SCAN+rVV10 and on the same k-points, another state, with a net moment of 1.0 μB per formula unit, has a gap that is 0.11 eV narrower."], "on_the_method": {"known_error": "We have no test on magnets or on bands as narrow as its electrons', whose masses depend strongly on the functional, and whose real carriers often hop as small polarons."}}, "run_times": {"this_property": ["r²SCAN+rVV10 single point with band energies, 6 runs (76 atoms, 54 k-points, spin-polarised): from 76 s (bands at 1 k-point) to 14 min (bands at 320 k-points) on 16 vCPUs (AMD EPYC), summing to 35 min.", "BoltzTraP2, band interpolation and Boltzmann transport (76 atoms, 10 bands, 373 irreducible k-points): 3 s on 4 vCPUs (AMD EPYC).", "Together these used 9.5 vCPU-hours."]}}